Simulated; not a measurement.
{"formula": "YScRu", "space_group": "I4mm", "property": "optical response and colour of a metal", "method": {"name": "r²SCAN", "program": "dft", "known_error": "In our tests on 21 metals, its reflectance near 633 nm missed the measured one by 4 percentage points in the median, but by 19 to 28 in copper, TiN and AuAl₂, and in an earlier test by 38 in VN."}, "notes": ["The spectrum is that of independent particles, without local fields or spin–orbit coupling. The free electrons' damping isn't calculated, but taken as 0.1 eV. The transitions between bands are smeared by 0.1 eV, and their lifetimes, which would smooth peaks and dips, are left out.", "A reflectance is a flat surface's at normal incidence, and the colour is that of its mirror reflection in daylight. They and ε are means over polarisations. The film is free-standing and has that mean ε, and the sunlight is AM1.5G. The sphere is far smaller than the wavelength, and a value for a range is a mean over photon energy.", "The lowest plasmon is taken as the first energy at which ε₁ rises through zero with an ε₂ under 2, or under 5 if that zero is sharp. The strongest peak of energy loss can lie far higher. Over 8 eV ε₁ often grazes zero, so the plasmon can be many eV wide, and another zero could have counted. Its energy hasn't been tested against measurement."], "caution": "The crystal's structure or ground state is in some doubt; see the notes after the results.", "values": {"unscreened_plasma_energy_of_free_electrons_eV": 2.97, "least_unscreened_plasma_energy_over_polarisations_eV": 2.13, "polarisation_of_plasmon_and_onset": "along c", "lowest_plasmon_eV": 12.18, "interband_onset_eV": null, "reflectance_percent": {"450 nm": 44, "550 nm": 47, "633 nm": 51, "650 nm": 52}, "permittivity_at_633_nm": {"ε1": -0.3, "ε2": 16}, "interband_ε2": {"0.5 eV": 41, "0.75 eV": 19, "1 eV": 31, "1.25 eV": 32, "1.5 eV": 27, "2 eV": 15, "3 eV": 15, "5 eV": 8.9}, "plasmonic_quality_−ε1/ε2_at_633_nm": 0.02, "colour_CIELAB": {"L*": 74, "a*": 1, "b*": 3, "C*": 4}, "sunlight_absorbed_by_an_opaque_piece_percent": 46, "daylight_through_a_10_nm_film_percent": 30, "width_of_hyperbolic_range_eV": 0.15, "absorption_of_a_small_sphere_in_water_um2_per_um3": {"400 to 700 nm": 16, "700 to 1350 nm": 5.2}, "mean_interband_ε2_from_800_to_2500_nm": 28}, "structure": {"cell": {"a": 3.312, "c": 12.3}, "sites": [["Y", "2a", 0, 0, 0], ["Sc", "2a", 0, 0, 0.2573], ["Ru", "2a", 0, 0, 0.6419]], "relaxed_in": "r²SCAN", "starting_structure": "a calculated one from the Alexandria database"}, "ground_state": {"method": "r²SCAN", "program": "dft", "energy_above_hull_meV_per_atom": 51, "magnetic_order": "none"}, "notes_on_the_results": {"notes": ["The free electrons' plasma energy is 2.97 eV (2.1 across c and 4.2 along c). The plasmon is given for light polarised along c, where the crystal conducts best. That polarisation's ε₁ first rises through zero at 2.46 eV, but with an ε₂ of 10 that is too damped to count as a plasmon. The lowest zero that is sharp, or has little loss, is the plasmon at 12.18 eV.", "Up to 8 eV, the mean ε₂ of the transitions between bands has a local peak of 33 at 1.2 eV. For light polarised along c, the ε₂ of the transitions between bands is already over 1 at 0.3 eV, the lowest energy that is looked at, so no onset is given. A clear window, in which it stays under 1 just above the plasmon, is looked for only where the plasmon lies under 5 eV.", "At 633 nm, by axis, ε is 0.44 + 18i across c and −1.8 + 13i along c.", "The absorption of a small sphere of it in water has no strong, clear peak between 0.5 and 5 eV, but rises to 60 μm² per μm³ by 5 eV. The sphere's plasmon needs ε₁ near −3.5 and a small ε₂.", "From 0.71 eV to 0.86 eV the crystal is hyperbolic: ε₁ is negative for one polarisation and positive for another, and in both larger in size than ε₂. The loss matters least at 0.81 eV, where ε is 27 + 20i across c and −28 + 20i along c. Its lower end is set by the positive ε₁, and just beyond it ε is 20 + 20i across c. Its upper end is set by the negative ε₁, and just beyond it ε is −19 + 19i along c.", "The remaining notes are on the crystal's structure and ground state.", "Another structure of this formula, one from Alexandria in space group P-62m, lies 8 meV per atom below the crystal."]}, "run_times": {"this_property": ["r²SCAN single point with independent-particle optics (3 atoms, 972 k-points, 486-point k-mesh for the optics, 55 bands, k·p interpolation between the k-points): 42 s on 4 vCPUs (Intel Xeon)."]}}